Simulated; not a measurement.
{"formula": "Cs2PbCd2Se4", "space_group": "C2/m", "property": "relaxed structure and formation energy", "method": {"name": "r²SCAN+rVV10", "program": "dft"}, "notes": ["A learned potential took the relaxation's first steps, and DFT finished it. No distortion of lower symmetry was looked for, except any that an order of spins or orbitals brings, so the crystal may be unstable against one.", "The values with spin–orbit coupling rest on a further run, with no atom moved. All the others leave it out. In our tests on four compounds of Pb, formation energies lay 0.12 eV per atom below measured enthalpies on average without the coupling, and 0.03 below with it.", "The hull is built from a list of measured and predicted phases of these elements, in the same method. Most of those were relaxed by a learned potential and then loosely by DFT, which in a few left the potential's cell as it was.", "Without spin–orbit coupling, which lowers free atoms of Tl, Pb, Bi and Po, the cohesive energy is too high.", "A label such as Se1 counts that element's sites, in the structure's order.", "The formation energy is relative to bcc Cs, fcc Pb, hcp Cd and trigonal Se.", "Our list of phases has no other structure of this formula, so none was compared."], "caution": "Some of these results are doubtful; see the notes after them.", "values": {"formation_energy_eV_per_atom": -1.011, "energy_above_hull_meV_per_atom": 5, "cohesive_energy_eV_per_atom": 3.02, "band_gap_eV": 1.81, "gap_is_direct": false, "least_direct_gap_eV": 2.28, "density_g_per_cm3": 5.76, "volume_Å3_per_atom": 32.47, "magnetic_order": "none", "formation_energy_with_spin_orbit_eV_per_atom": -0.985, "band_gap_with_spin_orbit_eV": 1.73, "least_direct_gap_with_spin_orbit_eV": 2.05, "dimensions_of_bonding": 3, "is_polar": false, "nearest_neighbours_Å": {"Cd–Se": 2.58, "Pb–Se": 3.09, "Cs–Se": 3.65}, "neighbours": {"Cs": "7 Se at 3.65 to 3.75 Å", "Pb": "6 Se (4 at 3.09 and 2 at 3.24 Å) and 4 Cd at 3.62 Å [PbSe₆ octahedron]", "Cd": "4 Se (1 at 2.58, 2 at 2.71 and 1 at 2.78 Å), 2 Cd at 3.42 Å and 2 Pb at 3.62 Å [CdSe₄ tetrahedron, angles 103 to 114°]", "Se1": "3 Cd (2 at 2.71 and 1 at 2.78 Å), 1 Pb at 3.24 Å and 3 Cs (1 at 3.72 and 2 at 3.75 Å)", "Se2": "1 Cd at 2.58 Å, 2 Pb at 3.09 Å and 4 Cs (2 at 3.65 and 2 at 3.68 Å)"}, "lowest_mixture_of_other_formulas": [{"formula": "Cs2Cd3Se4", "space_group": "Ibam", "share_of_atoms": 0.5, "formation_energy_eV_per_atom": -1.053, "structure_is_by_analogy": true}, {"formula": "Cs2CdSe2", "space_group": "Ibam", "share_of_atoms": 0.278, "formation_energy_eV_per_atom": -1.226, "structure_is_from": "OQMD"}, {"formula": "PbSe", "space_group": "Fm-3m", "share_of_atoms": 0.222, "formation_energy_eV_per_atom": -0.669, "structure_is_from": "the Materials Project"}], "energy_above_that_mixture_meV_per_atom": 5}, "structure": {"cell": {"a": 16.606, "b": 4.421, "c": 8.403, "beta": 108.65}, "sites": [["Cs", "4i", 0.128, 0, 0.5436], ["Pb", "2a", 0, 0, 0], ["Cd", "4i", 0.3313, 0, 0.023], ["Se", "4i", 0.2045, 0, 0.1728], ["Se", "4i", 0.4813, 0, 0.2422]], "relaxed_in": "r²SCAN+rVV10", "before_relaxation": {"source": "a calculated one from the Alexandria database", "space_group": "C2/m", "cell": {"a": 16.957, "b": 4.495, "c": 8.547, "beta": 108.76}, "sites": [["Cs", "4i", 0.1271, 0, 0.5436], ["Pb", "2a", 0, 0, 0], ["Cd", "4i", 0.3311, 0, 0.0232], ["Se", "4i", 0.2043, 0, 0.171], ["Se", "4i", 0.4806, 0, 0.2399]]}}, "notes_on_the_results": {"notes": ["Through its 6 Se, Pb shares edges with 2 Pb and 4 Cd, and corners with 2 Cd. Through its 4 Se, Cd shares edges with 2 Pb and 2 Cd, and corners with 1 Pb and 2 Cd (Cd–Se–Cd 110°). That count leaves out Cs.", "No moments survive from a start with parallel spins.", "The band gap is indirect, from a point near k = (0.98, 0.21, −0.5) to a point near k = (0.16, 0, 0.01). The least direct gap lies at a point near k = (0.18, 0, 0.24). Here k is in the reciprocal axes of the conventional cell.", "Spin–orbit coupling narrows the gap in r²SCAN+rVV10 little, if at all. In our tests on such compounds of Pb, Bi or Po, that gap was typically 20 to 30% narrower than HSE06's, which may itself be too wide."], "on_the_method": {"known_error": "On compounds with a large volume per atom in our tests, it missed measured formation enthalpies by 0.06 eV per atom and volumes by 1.7% on average. Its competing phases and elements may have used any of our builds. Put on one zero, their energies agreed within 0.13 meV per atom in nine of ten, but about one magnetic run in fifty ended in another state."}}, "run_times": {"relaxation_and_ground_state": ["The learned potential PET-MAD, first guess at the structure, which DFT may not use (9 atoms): 13 s on 4 vCPUs (AMD EPYC).", "r²SCAN+rVV10 single point, 3 runs (9 atoms): from 9 s (24 k-points) to 30 s (144 k-points) on 4 vCPUs (Intel Xeon), summing to 68 s.", "r²SCAN+rVV10 relaxation (9 atoms, 36 k-points, 5 steps): 10 s on 16 vCPUs (Intel Xeon).", "r²SCAN+rVV10 single point with band energies (9 atoms, 36 k-points, bands at 86 k-points): 19 s on 16 vCPUs (Intel Xeon).", "r²SCAN+rVV10 single point with band energies, 2 runs (9 atoms, 36 k-points, bands at 37 k-points): 17 to 22 s each on 4 vCPUs (Intel Xeon).", "r²SCAN+rVV10+SOC single point with band energies (9 atoms, 24 k-points, bands at 15 k-points): 16 s on 16 vCPUs (Intel Xeon).", "Together these used 20 vCPU-minutes."]}}